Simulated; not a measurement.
{"formula": "Zr2Ni6Rh", "space_group": "C2/m", "property": "Bader charges", "method": {"name": "r²SCAN, with Bader's analysis of the density", "program": "our DFT code", "known_error": "In our tests on over 100 crystals, our DFT code's and VASP's mean charges of an element differed by 0.01 e in the median, and by about 0.3 e at most, in perchlorates, where our DFT code's match a calculation with all the electrons."}, "notes": ["Sites are numbered by element in the order of the structure's list, and are given only where an element's atoms differ by 0.05 e or more.", "A Bader charge is not an oxidation state: in a salt it's usually smaller, and in an alloy it also counts how the atoms share the space.", "Our own script averages the atoms' charges, and gives any maximum of the density on a bond between two like atoms of a non-metal or metalloid to those atoms.", "Electrons between the atoms, as in an electride, count as an atom's unless the density has a maximum there."], "caution": "The crystal's structure or ground state is in some doubt; see the notes after the results.", "structure": {"cell": {"a": 4.635, "b": 8.471, "c": 6.297, "beta": 106.37}, "sites": [["Zr", "4i", 0.3872, 0, 0.7241], ["Ni", "4e", 0.25, 0.25, 0], ["Ni", "8j", 0.1298, 0.1699, 0.3465], ["Rh", "2a", 0, 0, 0]], "relaxed_in": "r²SCAN", "starting_structure": "a calculated one, made by putting other elements into a structure from the Materials Project or the Crystallography Open Database and relaxing it with the learned potential PET-OMat"}, "values": {"mean_charges_e": {"Zr": 1.66, "Ni": -0.41, "Rh": -0.86}, "charges_of_unlike_sites_e": {"Ni1": -0.31, "Ni2": -0.46}, "mean_basin_volumes_Å3": {"Zr": 13.1, "Ni": 12.7, "Rh": 16.2}}, "ground_state": {"method": "r²SCAN", "program": "our DFT code", "energy_above_hull_meV_per_atom": 39, "magnetic_order": "ferromagnetic", "kind_of_order_is_decided_in_this_method": false}, "notes_on_the_results": {"notes": ["The remaining notes are on the crystal's structure and ground state.", "The magnetic order is undecided, since the lowest states are too close to rank with confidence. DFT often gives a metal weak moments that the real one lacks, so this one's may not be real."]}, "run_times": {"this_property": ["Our DFT code, r²SCAN single point with Bader charges (9 atoms, 756 k-points, spin-polarised): 1.7 min on 16 vCPUs (AMD EPYC)."]}}